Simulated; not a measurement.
{"material": "Cu(111) on TiSi-ended Ti₅Si₃(10−11) (Mn₅Si₃ structure)", "family": "metal films on silicides and a germanide", "design": {"metal": "Cu(111)", "substrate": "Ti5Si3(10-11):TiSi"}, "interface": "Cu(111) on TiSi-ended Ti₅Si₃(10−11) (Mn₅Si₃ structure)", "metal_structure": "fcc", "model": "A clean film on a clean face, at 0 K. It is strained to a common cell with at least six of its atoms to a layer, and never to a smaller one or a multiple of that, even where the two lattices match, so it usually meets the face at many different sites. The work of adhesion is the work to part them, or twice the metal's surface energy if that is less. The contact angle follows from it by the Young–Dupré equation.", "method": "r²SCAN+rVV10 with PAW at 450 eV, in the DFT code. The learned potential PET-MAD searched for the face's reconstruction and the film's placing, and DFT relaxed the lowest that it found, with the ceramic's lower half held and the film's outer layers rigid. There is no dipole correction. Each material's crystal and surface energy, and an insulator's band edges, were calculated once beforehand, and aren't among this design's timed runs.", "check_against_measurements": {"summary": "No measurement of wetting was found for these crystals, so the values are unchecked. On insulating oxides and halides, the same method's changes were 0.73 J/m² off, against 0.84 for predicting none.", "properties": {}}, "known_limit": "The work to part is the strained film's, while the metal's surface energy is the unstrained one. The contact angle, the cap on the work of adhesion and any interface energy therefore mix the two, and may be biased where the strain changes the film's area by over 5%, as it does in this cell. The size of that bias wasn't calculated.", "warnings": ["This face's ending names its highest atoms, or an ionic crystal's highest cation, which needn't make up its whole outer plane."], "work_of_adhesion_J_per_m2": 2.94, "work_to_part_J_per_m2": 2.94, "work_to_part_before_sides_relax_J_per_m2": 3.27, "work_to_part_by_PET_MAD_J_per_m2": 2.47, "contact_angle_degrees": 54, "metal_surface_energy_J_per_m2": 1.85, "ceramic_surface_energy_mean_of_both_faces_J_per_m2": 2.6, "first_layer_above_highest_ceramic_atom_angstrom": 1.7, "first_layer_to_nearest_ceramic_atom": {"Cu–Ti": {"least_angstrom": 2.4, "mean_angstrom": 2.73}, "Cu–Si": {"least_angstrom": 2.27, "mean_angstrom": 2.73}}, "in_the_top_angstrom_of_a_cell_of_the_bare_face": "3 Ti and 3 Si", "area_angstrom2": 122.1, "film_principal_strains": [0.0674, -0.0082], "angle_as_laid_between_film_shortest_in_plane_bond_and_face_shortest_repeat_degrees": 8.4, "k_mesh": [3, 2, 1], "crystals": ["Ti₅Si₃ is indexed in P63/mcm, with a = 7.432 Å, c = 5.100 Å, as DFT relaxed it. It started from the Crystallography Open Database's entry 1541130, which PET-MAD relaxed first."], "structure_relaxed_by_PET_MAD": {"cell_angstrom": [[-5.95, 6.771, 0.0], [-12.077, -6.771, 0.0], [0.0, 0.0, 29.879]], "elements": ["Ti", "Ti", "Ti", "Ti", "Si", "Si", "Ti", "Ti", "Ti", "Ti", "Si", "Si", "Ti", "Ti", "Si", "Si", "Ti", "Ti", "Ti", "Ti", "Si", "Si", "Ti", "Ti", "Ti", "Ti", "Si", "Si", "Ti", "Ti", "Si", "Si", "Ti", "Ti", "Ti", "Ti", "Si", "Si", "Ti", "Ti", "Ti", "Ti", "Si", "Si", "Ti", "Ti", "Si", "Si", "Ti", "Ti", "Ti", "Ti", "Si", "Si", "Ti", "Ti", "Ti", "Ti", "Si", "Si", "Ti", "Ti", "Si", "Si", "Ti", "Ti", "Ti", "Ti", "Si", "Si", "Ti", "Ti", "Ti", "Ti", "Si", "Si", "Ti", "Ti", "Si", "Si", "Ti", "Ti", "Ti", "Ti", "Si", "Si", "Ti", "Ti", "Ti", "Ti", "Si", "Si", "Ti", "Ti", "Si", "Si", "Cu", "Cu", "Cu", "Cu", "Cu", "Cu", "Cu", "Cu", "Cu", "Cu", "Cu", "Cu", "Cu", "Cu", "Cu", "Cu", "Cu", "Cu", "Cu", "Cu", "Cu", "Cu", "Cu", "Cu", "Cu", "Cu", "Cu", "Cu", "Cu", "Cu", "Cu", "Cu", "Cu", "Cu", "Cu", "Cu", "Cu", "Cu", "Cu", "Cu", "Cu", "Cu", "Cu", "Cu", "Cu", "Cu", "Cu", "Cu", "Cu", "Cu", "Cu", "Cu", "Cu", "Cu", "Cu", "Cu", "Cu", "Cu", "Cu", "Cu", "Cu", "Cu", "Cu", "Cu", "Cu", "Cu", "Cu", "Cu", "Cu", "Cu", "Cu", "Cu", "Cu", "Cu", "Cu", "Cu", "Cu", "Cu", "Cu", "Cu", "Cu", "Cu", "Cu", "Cu"], "positions_angstrom": [[-3.651, 2.605, 5.5], [-12.665, 2.605, 5.5], [-10.896, -4.0, 5.7], [-7.832, 2.77, 5.7], [-3.85, 0.12, 5.846], [-12.864, 0.12, 5.846], [-1.268, 0.476, 5.846], [-10.282, 0.476, 5.846], [-5.739, 4.661, 6.399], [-8.802, -2.11, 6.399], [-7.718, 0.254, 6.165], [-16.731, 0.254, 6.165], [-14.76, -1.541, 6.44], [-5.746, -1.541, 6.44], [-13.372, -3.731, 6.533], [-10.308, 3.04, 6.533], [-5.732, 1.572, 7.215], [-14.746, 1.572, 7.215], [-11.75, -1.807, 7.283], [-8.686, 4.964, 7.283], [-4.104, 3.46, 7.873], [-7.168, -3.311, 7.873], [-2.686, 1.252, 7.895], [-11.7, 1.252, 7.895], [-11.771, -4.865, 8.243], [-8.707, 1.906, 8.243], [-9.792, -0.498, 8.226], [-6.728, 6.273, 8.226], [-16.212, -0.82, 8.548], [-7.198, -0.82, 8.548], [-13.636, -0.396, 8.6], [-4.622, -0.396, 8.6], [-6.443, 3.924, 9.23], [-9.506, -2.847, 9.23], [-13.966, -2.857, 9.218], [-10.902, 3.914, 9.218], [-6.73, 1.439, 9.786], [-9.794, -5.332, 9.786], [-4.148, 1.856, 9.914], [-13.162, 1.856, 9.914], [-11.693, -0.834, 10.229], [-2.68, -0.834, 10.229], [-1.565, 1.589, 10.231], [-10.578, 1.589, 10.231], [-17.672, -0.161, 10.554], [-8.658, -0.161, 10.554], [-4.212, 4.385, 10.652], [-7.276, -2.386, 10.652], [-11.706, -3.857, 11.249], [-8.637, 2.908, 11.252], [-14.648, -0.517, 11.217], [-5.63, -0.516, 11.233], [-10.061, -1.988, 11.853], [-7.016, 4.796, 11.86], [-5.628, 2.555, 11.889], [-8.693, -4.229, 11.872], [-14.617, -3.537, 12.232], [-11.549, 3.22, 12.215], [-3.705, 0.808, 12.282], [-12.705, 0.789, 12.222], [-1.109, 0.552, 12.583], [-10.098, 0.534, 12.56], [-7.523, 0.948, 12.679], [-10.606, -5.824, 12.65], [-12.39, -1.526, 13.304], [-3.422, -1.522, 13.356], [-4.768, 5.245, 13.213], [-7.809, -1.521, 13.219], [-12.712, -3.978, 13.935], [-9.648, 2.766, 13.919], [-7.071, 3.187, 13.953], [-10.109, -3.601, 13.961], [-5.607, 0.515, 14.328], [-14.615, 0.482, 14.236], [-4.42, 2.916, 14.162], [-7.486, -3.858, 14.109], [-2.569, 1.085, 14.631], [-11.605, 1.089, 14.517], [-10.113, -1.081, 14.59], [-7.088, 5.669, 14.58], [-14.62, -2.466, 15.228], [-5.614, -2.531, 15.222], [-8.474, 0.763, 15.318], [-11.616, -6.03, 15.231], [-12.984, -0.6, 15.853], [-4.048, -0.588, 16.044], [-11.529, -2.723, 16.081], [-8.587, 4.031, 16.049], [-5.333, 4.607, 16.054], [-8.453, -2.253, 16.077], [-6.57, 2.32, 16.311], [-9.721, -4.697, 16.298], [-3.996, 2.065, 16.544], [-13.118, 2.007, 16.432], [-13.409, -4.42, 16.482], [-10.422, 2.147, 16.406], [-19.871, 1.035, 18.314], [-18.598, -1.132, 18.168], [-17.216, 1.108, 18.009], [-15.622, 3.42, 18.248], [-17.458, -3.469, 18.333], [-16.033, -1.131, 18.132], [-14.626, 1.048, 18.309], [-13.052, 3.536, 18.355], [-23.839, -1.177, 17.69], [-14.806, -3.26, 18.201], [-13.326, -1.131, 18.136], [-11.892, 1.106, 18.374], [-10.53, 3.48, 18.262], [-21.122, -1.238, 18.215], [-12.303, -3.431, 18.413], [-10.759, -1.125, 18.174], [-9.346, 1.155, 18.246], [-19.943, -3.464, 18.338], [-8.27, -1.041, 18.311], [-18.921, -5.759, 18.241], [-16.451, -6.014, 18.51], [-20.937, 0.272, 20.369], [-19.808, -1.93, 20.275], [-18.368, 0.344, 20.241], [-16.902, 2.55, 20.296], [-18.697, -4.207, 20.356], [-17.236, -1.925, 20.272], [-15.855, 0.301, 20.284], [-14.336, 2.582, 20.298], [-12.888, 4.916, 20.316], [-16.094, -4.206, 20.269], [-14.652, -1.885, 20.254], [-13.25, 0.315, 20.282], [-11.769, 2.624, 20.326], [-22.434, -1.874, 20.274], [-13.581, -4.19, 20.338], [-12.076, -1.9, 20.283], [-10.629, 0.318, 20.322], [-21.306, -4.14, 20.312], [-9.519, -1.94, 20.296], [-8.118, 0.383, 20.327], [-17.699, -6.473, 20.389], [-22.213, -0.455, 22.323], [-21.088, -2.712, 22.323], [-19.638, -0.455, 22.323], [-18.188, 1.802, 22.323], [-19.964, -4.969, 22.323], [-18.513, -2.712, 22.323], [-17.063, -0.455, 22.323], [-15.612, 1.802, 22.323], [-14.162, 4.059, 22.323], [-17.388, -4.969, 22.323], [-15.938, -2.712, 22.323], [-14.487, -0.455, 22.323], [-13.037, 1.802, 22.323], [-11.586, 4.059, 22.323], [-14.813, -4.969, 22.323], [-13.362, -2.712, 22.323], [-11.912, -0.455, 22.323], [-10.462, 1.802, 22.323], [-10.787, -2.712, 22.323], [-9.337, -0.455, 22.323], [-6.761, -0.455, 22.323], [-19.529, 1.049, 24.379], [-18.405, -1.208, 24.379], [-16.954, 1.049, 24.379], [-15.504, 3.306, 24.379], [-17.28, -3.465, 24.379], [-15.829, -1.208, 24.379], [-14.379, 1.049, 24.379], [-12.928, 3.306, 24.379], [-23.555, -1.208, 24.379], [-14.704, -3.465, 24.379], [-13.254, -1.208, 24.379], [-11.804, 1.049, 24.379], [-10.353, 3.306, 24.379], [-20.98, -1.208, 24.379], [-12.129, -3.465, 24.379], [-10.679, -1.208, 24.379], [-9.228, 1.049, 24.379], [-19.855, -3.465, 24.379], [-8.103, -1.208, 24.379], [-18.73, -5.722, 24.379], [-16.155, -5.722, 24.379]]}, "structure_relaxed_by_DFT": {"cell_angstrom": [[-5.95, 6.771, 0.0], [-12.077, -6.771, 0.0], [0.0, 0.0, 29.879]], "elements": ["Ti", "Ti", "Ti", "Ti", "Si", "Si", "Ti", "Ti", "Ti", "Ti", "Si", "Si", "Ti", "Ti", "Si", "Si", "Ti", "Ti", "Ti", "Ti", "Si", "Si", "Ti", "Ti", "Ti", "Ti", "Si", "Si", "Ti", "Ti", "Si", "Si", "Ti", "Ti", "Ti", "Ti", "Si", "Si", "Ti", "Ti", "Ti", "Ti", "Si", "Si", "Ti", "Ti", "Si", "Si", "Ti", "Ti", "Ti", "Ti", "Si", "Si", "Ti", "Ti", "Ti", "Ti", "Si", "Si", "Ti", "Ti", "Si", "Si", "Ti", "Ti", "Ti", "Ti", "Si", "Si", "Ti", "Ti", "Ti", "Ti", "Si", "Si", "Ti", "Ti", "Si", "Si", "Ti", "Ti", "Ti", "Ti", "Si", "Si", "Ti", "Ti", "Ti", "Ti", "Si", "Si", "Ti", "Ti", "Si", "Si", "Cu", "Cu", "Cu", "Cu", "Cu", "Cu", "Cu", "Cu", "Cu", "Cu", "Cu", "Cu", "Cu", "Cu", "Cu", "Cu", "Cu", "Cu", "Cu", "Cu", "Cu", "Cu", "Cu", "Cu", "Cu", "Cu", "Cu", "Cu", "Cu", "Cu", "Cu", "Cu", "Cu", "Cu", "Cu", "Cu", "Cu", "Cu", "Cu", "Cu", "Cu", "Cu", "Cu", "Cu", "Cu", "Cu", "Cu", "Cu", "Cu", "Cu", "Cu", "Cu", "Cu", "Cu", "Cu", "Cu", "Cu", "Cu", "Cu", "Cu", "Cu", "Cu", "Cu", "Cu", "Cu", "Cu", "Cu", "Cu", "Cu", "Cu", "Cu", "Cu", "Cu", "Cu", "Cu", "Cu", "Cu", "Cu", "Cu", "Cu", "Cu", "Cu", "Cu", "Cu"], "positions_angstrom": [[-3.651, 2.605, 5.5], [-12.665, 2.605, 5.5], [-10.896, -4.0, 5.7], [-7.832, 2.77, 5.7], [-3.85, 0.12, 5.846], [-12.864, 0.12, 5.846], [-1.268, 0.476, 5.846], [-10.282, 0.476, 5.846], [-5.739, 4.661, 6.399], [-8.802, -2.11, 6.399], [-7.718, 0.254, 6.165], [-16.731, 0.254, 6.165], [-14.76, -1.541, 6.44], [-5.746, -1.541, 6.44], [-13.372, -3.731, 6.533], [-10.308, 3.04, 6.533], [-5.732, 1.572, 7.215], [-14.746, 1.572, 7.215], [-11.75, -1.807, 7.283], [-8.686, 4.964, 7.283], [-4.104, 3.46, 7.873], [-7.168, -3.311, 7.873], [-2.686, 1.252, 7.895], [-11.7, 1.252, 7.895], [-11.771, -4.865, 8.243], [-8.707, 1.906, 8.243], [-9.792, -0.498, 8.226], [-6.728, 6.273, 8.226], [-16.212, -0.82, 8.548], [-7.198, -0.82, 8.548], [-13.636, -0.396, 8.6], [-4.622, -0.396, 8.6], [-6.443, 3.924, 9.23], [-9.506, -2.847, 9.23], [-13.966, -2.857, 9.218], [-10.902, 3.914, 9.218], [-6.73, 1.439, 9.786], [-9.794, -5.332, 9.786], [-4.148, 1.856, 9.914], [-13.162, 1.856, 9.914], [-11.693, -0.834, 10.229], [-2.68, -0.834, 10.229], [-1.565, 1.589, 10.231], [-10.578, 1.589, 10.231], [-17.672, -0.161, 10.554], [-8.658, -0.161, 10.554], [-4.212, 4.385, 10.652], [-7.276, -2.386, 10.652], [-11.691, -3.863, 11.242], [-8.624, 2.906, 11.245], [-14.645, -0.518, 11.203], [-5.625, -0.515, 11.219], [-10.069, -1.984, 11.871], [-7.027, 4.803, 11.902], [-5.628, 2.556, 11.878], [-8.692, -4.226, 11.864], [-14.603, -3.545, 12.211], [-11.544, 3.211, 12.204], [-3.71, 0.812, 12.306], [-12.709, 0.794, 12.236], [-1.103, 0.567, 12.575], [-10.094, 0.542, 12.55], [-7.514, 0.935, 12.675], [-10.588, -5.838, 12.646], [-12.38, -1.519, 13.311], [-3.409, -1.509, 13.386], [-4.732, 5.224, 13.179], [-7.79, -1.539, 13.183], [-12.705, -3.976, 13.94], [-9.633, 2.772, 13.912], [-7.03, 3.144, 13.969], [-10.094, -3.624, 13.959], [-5.604, 0.517, 14.327], [-14.609, 0.488, 14.243], [-4.368, 2.886, 14.117], [-7.463, -3.873, 14.085], [-2.537, 1.017, 14.664], [-11.576, 1.058, 14.53], [-10.081, -1.102, 14.544], [-7.019, 5.638, 14.517], [-14.591, -2.483, 15.19], [-5.605, -2.533, 15.18], [-8.459, 0.763, 15.302], [-11.588, -6.022, 15.212], [-12.998, -0.589, 15.869], [-4.123, -0.57, 16.112], [-11.506, -2.71, 16.06], [-8.555, 4.088, 16.004], [-5.253, 4.594, 16.01], [-8.413, -2.272, 16.049], [-6.578, 2.332, 16.351], [-9.697, -4.712, 16.295], [-3.982, 2.1, 16.502], [-13.078, 2.03, 16.412], [-13.374, -4.418, 16.456], [-10.375, 2.169, 16.37], [-19.881, 1.012, 18.238], [-18.575, -1.154, 18.133], [-17.228, 1.116, 17.959], [-15.641, 3.409, 18.219], [-17.466, -3.477, 18.287], [-16.044, -1.114, 18.108], [-14.617, 1.057, 18.261], [-13.091, 3.504, 18.355], [-23.904, -1.231, 17.715], [-14.811, -3.234, 18.148], [-13.327, -1.112, 18.106], [-11.868, 1.087, 18.336], [-10.552, 3.458, 18.223], [-21.112, -1.266, 18.19], [-12.316, -3.42, 18.368], [-10.773, -1.149, 18.158], [-9.34, 1.148, 18.192], [-19.949, -3.481, 18.296], [-8.309, -1.059, 18.276], [-18.932, -5.788, 18.207], [-16.465, -6.055, 18.416], [-20.937, 0.281, 20.299], [-19.8, -1.93, 20.22], [-18.363, 0.338, 20.179], [-16.916, 2.548, 20.244], [-18.693, -4.212, 20.296], [-17.228, -1.937, 20.229], [-15.841, 0.312, 20.231], [-14.348, 2.579, 20.26], [-12.871, 4.923, 20.259], [-16.092, -4.227, 20.194], [-14.645, -1.887, 20.201], [-13.241, 0.318, 20.225], [-11.769, 2.61, 20.278], [-22.425, -1.88, 20.222], [-13.581, -4.203, 20.269], [-12.073, -1.901, 20.237], [-10.618, 0.314, 20.269], [-21.302, -4.146, 20.256], [-9.51, -1.942, 20.254], [-8.108, 0.385, 20.271], [-17.675, -6.475, 20.323], [-22.211, -0.449, 22.252], [-21.086, -2.706, 22.252], [-19.636, -0.449, 22.252], [-18.185, 1.808, 22.252], [-19.961, -4.963, 22.252], [-18.511, -2.706, 22.252], [-17.06, -0.449, 22.252], [-15.61, 1.808, 22.252], [-14.159, 4.065, 22.252], [-17.386, -4.963, 22.252], [-15.935, -2.706, 22.252], [-14.485, -0.449, 22.252], [-13.034, 1.808, 22.252], [-11.584, 4.065, 22.252], [-14.811, -4.963, 22.252], [-13.36, -2.706, 22.252], [-11.91, -0.449, 22.252], [-10.459, 1.808, 22.252], [-10.785, -2.706, 22.252], [-9.334, -0.449, 22.252], [-6.759, -0.449, 22.252], [-19.527, 1.056, 24.308], [-18.402, -1.201, 24.308], [-16.952, 1.056, 24.308], [-15.501, 3.313, 24.308], [-17.277, -3.458, 24.308], [-15.827, -1.201, 24.308], [-14.376, 1.056, 24.308], [-12.926, 3.313, 24.308], [-23.553, -1.201, 24.308], [-14.702, -3.458, 24.308], [-13.252, -1.201, 24.308], [-11.801, 1.056, 24.308], [-10.351, 3.313, 24.308], [-20.978, -1.201, 24.308], [-12.127, -3.458, 24.308], [-10.676, -1.201, 24.308], [-9.226, 1.056, 24.308], [-19.853, -3.458, 24.308], [-8.101, -1.201, 24.308], [-18.728, -5.715, 24.308], [-16.152, -5.715, 24.308]]}, "run_times": ["search of a film's placings with PET-MAD (180 atoms): 186 s on 16 vCPUs (Intel Xeon).", "r²SCAN+rVV10 relaxation of a slab, 5 runs (84 to 180 atoms): 93 to 842 s each on 16 vCPUs (AMD EPYC, Intel Xeon)."]}